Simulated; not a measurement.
{"formula": "NdGaO3", "space_group": "Pnma", "property": "pair of antisites", "of": {"defect": "Ga and Nd on each other's sites", "ends_as": "another defect, in which an exchanged atom lies far from the site that it was given", "charge": 0}, "method": {"name": "r²SCAN supercell, relaxed in a fixed cell", "program": "our DFT code", "known_error": "It wasn't checked against measurement; in our tests larger cells changed it by up to 0.52 eV, and may change it by more where the two atoms aren't neighbours or leave their sites."}, "notes": ["Two nearby atoms of unlike elements, from among Ga and Nd, were exchanged in a supercell of 80 atoms that repeats every 10.9 Å, and all atoms were relaxed in the fixed cell.", "Only the neutral defect was calculated, though in a crystal with a gap a charged one may cost less.", "The remaining notes are on the crystal's structure and ground state.", "Nd is calculated as trivalent, with its 4f electrons held in the core, so their moment and levels are left out. Its PAW file is pslibrary's, regenerated with an added f projector that was set by agreement with VASP.", "The gap in r²SCAN is usually too narrow, but the 4f levels that are left out, above all Pr's and Tb's, can really lie inside a wide gap, and make the real one narrower still."], "caution": "The crystal's structure or ground state is in some doubt; see the notes after the results.", "structure": {"cell": {"a": 5.516, "b": 7.721, "c": 5.433}, "sites": [["Nd", "4c", 0.0445, 0.25, 0.4893], ["Ga", "4a", 0, 0, 0], ["O", "4c", 0.4823, 0.25, 0.5802], ["O", "8d", 0.2117, 0.543, 0.7126]], "relaxed_in": "r²SCAN", "starting_structure": "a measured one from the Crystallography Open Database"}, "values": {"energy_to_exchange_two_nearby_atoms_eV": 4.39}, "ground_state": {"method": "r²SCAN", "program": "our DFT code", "energy_above_hull_meV_per_atom": 0, "magnetic_order_without_4f_moments": "none"}, "notes_on_the_results": {"notes": ["The cheapest pair is Ga–Nd (3.17 Å), whose exchange takes 4.39 eV.", "The exchanged Ga ends 1.1 Å from the site that it was given, so the energy is that of what the swap turns into, and not of a plain pair of antisites. The distances that shorten by 0.4 Å or more, to under 3.6 Å, are 3 Ga–O from 2.39 to 1.87 Å, 1 Nd–O from 3.14 to 2.65 Å, 1 Ga–Nd from 3.95 to 3.25 Å, 1 Ga–O from 3.14 to 1.96 Å, 1 Ga–Nd from 3.79 to 3.38 Å, 2 Ga–Ga from 3.57 to 2.83 Å and 9 more, which may include new bonds. One Ga atom moves by 1.1 Å.", "The crystal's gap in r²SCAN is 4.57 eV, and the swap leaves no level deep in it, and no free electrons or holes. Its filled levels lie up to about 0.2 eV above the valence band.", "One Nd lies 6.3 Å away, about as far as the supercell reaches, yet its bond to one O, which is 4.6 Å from the defect, goes from 2.57 to 2.43 Å. So the distortion may be that of the defect and its copies together, and a lone one's may differ. A learned potential (PET-OMat) gave DFT its first guesses. It also pushed the atoms around this pair to look for other minima, and the lowest that it reached in that way led DFT to the form that counts. Also relaxed: Ga–Nd (3.17 Å) from its first guess, 0.43 eV higher; Ga–Nd (3.29 Å), 0.53 eV higher; Ga–Nd (3.57 Å) from its first guess, 0.55 eV higher; Ga–Nd (3.39 Å), 0.60 eV higher; Ga–Nd (3.57 Å) from a pushed guess, 0.64 eV higher.", "The remaining notes are on the crystal's structure and ground state.", "Learned potentials relaxed some other structures of this formula and put them higher, and DFT didn't calculate them, so one may still be lower."]}, "run_times": {"this_property": ["The learned potential PET-OMat, relaxations of a supercell with an antisite pair (80 atoms, 4 defect positions): 64 s on 16 vCPUs (AMD EPYC).", "Our DFT code, r²SCAN relaxation in a fixed cell, 7 runs (80 atoms, 8 k-points, 5 steps): 24 to 31 s each on 16 vCPUs (AMD EPYC), summing to 3.0 min.", "Our DFT code, r²SCAN single point, 13 runs (80 atoms): from 30 s to 41 s (both of those: 8 k-points, spin-polarised) on 16 vCPUs, summing to 7.5 min.", "Our DFT code, r²SCAN single point, 2 runs (20 atoms): 7 s (32 k-points) and 8 s (64 k-points) on 4 vCPUs (AMD EPYC).", "Together these used 3.1 vCPU-hours.", "Its runs, timed or not, include those on the perfect crystal."]}}